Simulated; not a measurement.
{"step": "CH3OH* → CH2OH* + H*", "face": "TaSi₂(10-12)", "about": "Part of a network of reactions for the thermal atomic layer deposition of TaSi2 on itself. The slab was cut from the crystal at rev-vdW-DF2's lattice (a = 4.800, c = 6.586 Å), and is 7.6 Å thick, with its lowest 52% of atoms held and Si outermost. In rev-vdW-DF2 it had the lowest surface energy of 24 endings of 6 low-index faces that aren't polar, each in its smallest cell, at chemical potentials midway between those of the film's equilibria with its two neighbouring solids. In rev-vdW-DF2's tests of this slab with Cl, CO and an adatom, a finer k-mesh than the energies' moved an energy of adsorption by up to 0.009 eV (0.6%), a wider cell (where the site was the same) by 0.01 eV (0.7%), and more held layers by 0.06 eV (3.8%), where the percentages are of those energies' mean size.", "method": "Plane-wave PAW DFT in our DFT code. rev-vdW-DF2 made the structures and vibrations, from starts that learned potentials proposed, and r²SCAN+rVV10, optB88-vdW and RPBE are single points on those structures. optB88-vdW is close kin to rev-vdW-DF2, so their agreement shows little, and RPBE has no dispersion, so it binds large fragments too weakly. A star marks what is adsorbed. Each fragment is alone in its cell on a clean face, where a film that grows is crowded and rough. Energies are electronic, with no zero-point energy unless they say so. The slab is Ta27Si60, with its lowest 45 atoms held, in a cell of 1.53 nm² by 25 Å, with a dipole correction. Its k-mesh is 2×2 shifted for structures and 3×3 shifted for energies, which are extrapolated from a Gaussian smearing of 0.2 eV. Each energy had a search for lower electronic states. rev-vdW-DF2's also tested for a magnet, and the other methods have spin only where it found one. Wavenumbers are with the slab held still, so by the reduced mass the stretch of a bond to one of its atoms is too low, by up to about half where that atom is much the lighter. Reactants and products are each at their lowest found, and apart, from runs that aren't among those timed here. Free molecules and solids were relaxed in rev-vdW-DF2 too, in cells and meshes of their own, and each method has one cutoff for them and the slab. Atoms count as bonded within 1.22 times the sum of their covalent radii plus 0.1 Å, and hollows of different stacking aren't told apart.", "search": "The learned potential PET-MAD began 18 scans and 40 guesses with the bonds half made, and refined the lowest, which it also tried at 24 other places. Another learned potential climbed from 32 copies of the lowest tops. DFT tried 4 of the lowest paths, and a lower one may exist. Moves between sites and conformers are taken to be faster than the step. One calculator jumped between all these structures, which is the likely cause of any warning on its trajectory's energy.", "known_errors": ["Against 15 barriers of small molecules on Ru, Rh, Ir and NiAl, derived from measurements (three are those of functionals that match molecular beams, one of them RPBE), the mean absolute error was 0.41 eV (46% of the mean size) in rev-vdW-DF2, 0.50 (55%) in r²SCAN+rVV10, 0.35 (39%) in optB88-vdW and 0.16 (18%) in RPBE. On average rev-vdW-DF2 put the 7 from the gas 0.56 eV (77%) too low, the 5 splittings on the surface 0.29 eV (31%) too low and the 3 recombinations 0.28 eV (22%) too high. In rev-vdW-DF2, 29 differences between them of over 0.2 eV (0.87 on average) were 58% off, and 86% had the right sign. So rev-vdW-DF2 missed our pass mark (0.2 eV and 25%, with differences under 50% off and 85% right in sign). RPBE met it. Trends between faces are barely tested. No measured case had a halogen, a precursor or a large ligand, or was on Mo or a silicide.", "A random 162 steps were searched again on PET-MAD alone, about three times as hard and from another seed. In rev-vdW-DF2 its top was over 0.1 eV lower (about 14% of a typical barrier) in 24, and that much higher in 11. Only 10 of the lower ones were converged saddles that lead to the products, and those were at most 0.5 eV lower.", "As a test of the program alone, VASP made r²SCAN+rVV10 single points on the same structures for 1099 steps of smaller fragments without spin. Its barriers differed from our DFT code's by a mean 0.004 eV (0.6% of their mean size), and by at most 0.03."], "outcome": "The top is a saddle that was converged on DFT's forces, with a negative curvature along its mode. DFT relaxations from its two sides gave the structures before and after it. Those could stop at 0.05 eV/Å, so either may be a shelf and no true minimum.", "top_above_the_reactants_eV": {"rev-vdW-DF2": 1.32, "r²SCAN+rVV10": 1.38, "optB88-vdW": 1.39, "RPBE": 1.35, "range": "0.07 eV, 5% of their mean size (0.07 eV without RPBE)"}, "top_above_the_free_molecule_eV": {"rev-vdW-DF2": 0.73, "r²SCAN+rVV10": 0.7, "optB88-vdW": 0.77, "RPBE": 1.31, "range": "0.61 eV, 70% of their mean size (0.07 eV without RPBE)", "signs": "agree"}, "reaction_energy_eV": {"rev-vdW-DF2": -0.32, "r²SCAN+rVV10": -0.46, "optB88-vdW": -0.29, "RPBE": -0.01, "range": "0.45 eV, 167% of their mean size (0.17 eV without RPBE)", "signs": "too near zero to tell"}, "rates": {"about": "By transition-state theory, at kT/h over the highest in free energy of the top and the two sides, with no tunnelling, diffusion or count of equivalent paths. Where two fragments meet, a constant is per site, and is to be multiplied by both coverages. The adsorbate's atoms vibrate harmonically on a rigid slab, with imaginary modes and those under 50 cm⁻¹ raised to that, which understates the entropy of what is loosely bound.", "°C": [200, 300, 400], "forward": {"rev-vdW-DF2_zero_point_change_to_the_top_eV": -0.17, "rev-vdW-DF2_prefactor_over_the_top_at_300_°C_per_s": "3.6e+12", "log10_rate_constant_per_s": {"rev-vdW-DF2": [0.3, 2.5, 4.0], "r²SCAN+rVV10": [-0.4, 1.9, 3.6], "optB88-vdW": [-0.5, 1.8, 3.5], "RPBE": [-0.1, 2.2, 3.8], "range": [0.8, 0.7, 0.5], "range_without_RPBE": [0.8, 0.7, 0.5]}}, "backward": {"rev-vdW-DF2_zero_point_change_to_the_top_eV": -0.05, "rev-vdW-DF2_prefactor_over_the_top_at_300_°C_per_s": "5.5e+13", "log10_rate_constant_per_s": {"rev-vdW-DF2": [-3.3, -0.2, 1.9], "r²SCAN+rVV10": [-5.4, -1.9, 0.5], "optB88-vdW": [-3.7, -0.6, 1.6], "RPBE": [-0.3, 2.2, 4.0], "range": [5.1, 4.1, 3.5], "range_without_RPBE": [2.1, 1.7, 1.4]}}, "from_the_gas": {"about": "Of an ideal gas that is trapped at every collision, and then either leaves or takes this step, on 15 sites a nm².", "collisions_per_site_and_s_at_10_Pa": [14000.0, 13000.0, 12000.0], "log10_chance_per_collision": {"rev-vdW-DF2": [-10.5, -9.2, -8.3], "r²SCAN+rVV10": [-10.3, -9.0, -8.1], "optB88-vdW": [-11.0, -9.6, -8.7], "RPBE": [-16.7, -14.4, -12.7], "range": [6.4, 5.4, 4.6], "range_without_RPBE": [0.7, 0.6, 0.6]}}}, "in_rev-vdW-DF2": {"apart": {"CH3OH*": "O to 1 Ta", "CH2OH*": "C to 1 Si; O to 1 Ta", "H*": "H to 1 Si and 1 Ta"}, "along_the_path": {"before": {"eV_against_the_top_on_the_structures_mesh": -1.24, "parting_C1–H4_Å": 1.1, "bonded": "O to 1 Ta"}, "top": {"eV_against_the_top_on_the_structures_mesh": 0.0, "parting_C1–H4_Å": 1.68, "bonded": "C to 1 Ta; H to 1 Si and 1 Ta"}, "after": {"eV_against_the_top_on_the_structures_mesh": -0.45, "parting_C1–H4_Å": 2.76, "bonded": "C to 1 Si and 1 Ta; H to 1 Ta; H to 1 Si and 1 Ta"}}, "at_the_top": {"bonds_to_the_slab_Å": {"C1–Ta(s)": [2.62], "H4–Si(s)": [1.77], "H4–Ta(s)": [1.9]}, "own_bonds_Å": {"C1–H2": 1.1, "C1–H3": 1.1, "C1–O5": 1.39, "O5–H6": 0.98}, "bader_charge_e": -0.48, "bader_charges_e": {"C1": 0.31, "H2": 0.04, "H3": 0.03, "H4": -0.33, "O5": -1.06, "H6": 0.53}, "work_function_eV": {"clean": 4.94, "with_it": 4.88}, "d_band_centre_of_the_bonded_atoms_when_clean_eV": 0.62, "largest_move_of_a_slab_atom_Å": 0.14, "wavenumbers_cm-1": "688i 68 95 158 237 327 424 721 766 986 1090 1130 1320 1413 1539 2933 3024 3512", "structure_Å": "C1 0.00 0.00 1.93; H2 -0.10 -0.94 2.49; H3 1.04 0.34 1.99; H4 -1.05 -0.72 0.84; O5 -0.93 0.91 2.43; H6 -0.82 1.76 1.96; Ta(s) 0.01 -0.27 -0.67; Si(s) -2.34 -1.49 -0.09"}}, "notes": ["No barrier was sought between the gas and its adsorbed state."], "run_times": ["a search for a fragment's poses with the learned potential PET-MAD (93 atoms): 357 s on 16 vCPUs (Intel Xeon).", "a search for a step's saddles with the learned potential PET-MAD (93 atoms): 914 s on 16 vCPUs (Intel Xeon).", "rev-vdW-DF2 search for a saddle and its ends in our DFT code, with the learned potential PET-MAD choosing the steps, 2 runs (93 atoms): 1,300 to 1,779 s each on 16 vCPUs (AMD EPYC, Intel Xeon).", "rev-vdW-DF2 relaxation of a slab in our DFT code (87 atoms): 36 s on 16 vCPUs (AMD EPYC).", "rev-vdW-DF2 single point on a slab in our DFT code, with a search for lower electronic states, 3 runs (87 to 93 atoms): 24 to 328 s each on 16 vCPUs (AMD EPYC).", "r²SCAN+rVV10 single point on a slab in our DFT code, with a search for lower electronic states, 2 runs (87 to 93 atoms): 135 to 239 s each on 16 vCPUs (AMD EPYC).", "optB88-vdW single point on a slab in our DFT code, with a search for lower electronic states, 2 runs (87 to 93 atoms): 43 to 95 s each on 16 vCPUs (AMD EPYC, Intel Xeon).", "RPBE single point on a slab in our DFT code, with a search for lower electronic states, 2 runs (87 to 93 atoms): 48 to 83 s each on 16 vCPUs (AMD EPYC, Intel Xeon).", "searches for saddles and their ends with a learned potential, and not DFT (93 atoms): 21 s on one shared H100.", "rev-vdW-DF2 force constants of an adsorbate by finite differences in our DFT code (93 atoms): 697 s on 16 vCPUs (AMD EPYC)."]}